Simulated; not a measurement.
{"formula": "PaPu2Zn6", "space_group": "R-3m", "property": "electric field gradients and quadrupole couplings", "method": {"name": "r²SCAN", "program": "dft", "known_error": "In our tests on 74 crystals, none a known magnet or with a U, 83 quadrupole couplings lay typically 10% from the measured ones, but small ones can be far off, and in four salts with nearly degenerate d orbitals Fe's Mössbauer splittings were mostly 1.6 to 3 times too large."}, "notes": ["The gradients are for atoms at rest. Vzz is the tensor's principal value of largest size. A coupling is the size of eQVzz/h, for the isotope's tabulated quadrupole moment Q (Stone, IAEA, INDC(NDS)-0833, 2021).", "Spin–orbit coupling is left out, which can move the gradients at and beside Pa and Pu. In our tests it moved some heavy elements' by next to nothing, and Bi's in Bi₂Se₃ by over half.", "The gradients are those of the magnetic state, whose order, uneven filling of the orbitals or slight distortion can give a site a gradient or an asymmetry that the structure's symmetry forbids. Where it makes a site's atoms differ, the largest is given. An NQR line leaves out the hyperfine field of that order, which would split it.", "The remaining notes are on the crystal's structure and ground state.", "Few compounds of Pa have been made, so a missing competing phase is likelier than usual.", "A partly filled 5f shell has several states in r²SCAN, and a calculation can end in one that is up to 0.1 eV per atom above the lowest, with another gap and another ranking of the magnetic orders. In our tests, r²SCAN's volumes for metals with moments on uranium, plutonium or americium ran from 6% too small to 15% too large.", "DFT can miss strong correlation in the 5f bands of protactinium and plutonium, so the real states at the Fermi level may be quite different.", "r²SCAN can give a metal moments that are too large, or that the real one lacks, and can choose the wrong order."], "caution": "The crystal's structure or ground state is in some doubt; see the notes after the results.", "values": {"sites": {"Pa": {"Vzz_1e21_V_per_m2": null}, "Pu": {"Vzz_1e21_V_per_m2": null}, "Zn": {"Vzz_1e21_V_per_m2": 1.81, "asymmetry": 0.8, "Vzz_axis": "towards a neighbouring Zn", "isotope": "67Zn", "quadrupole_coupling_size_MHz": 5.35, "highest_NQR_line_MHz": 1.46}}}, "structure": {"cell": {"a": 8.141, "c": 8.727}, "sites": [["Pa", "3a", 0, 0, 0], ["Pu", "6c", 0, 0, 0.3249], ["Zn", "18g", 0.3303, 0, 0.5]], "relaxed_in": "r²SCAN", "starting_structure": "a calculated one from the Alexandria database"}, "ground_state": {"method": "r²SCAN", "program": "dft", "energy_above_hull_meV_per_atom": 0, "magnetic_order": "ferromagnetic"}, "notes_on_the_results": {"notes": ["In 10²¹ V/m², Vzz comes out as +69.4 (asymmetry 0.00) at Pa and +53.4 (asymmetry 0.00) at Pu. That isn't given as a value, since the f shell may be partly filled, and this calculation can't be relied on for which of its orbitals are filled.", "The remaining notes are on the crystal's structure and ground state.", "The ground state's moments on protactinium and plutonium are the spins alone, without the orbital moments that spin–orbit coupling brings. The real moments on protactinium and plutonium, and their order, may be quite different, and in many such metals they vanish.", "Spin–orbit coupling takes the ground state's density of states at the Fermi level from 0.41 to 0.49 per eV per atom."]}, "run_times": {"this_property": ["r²SCAN single point with electric field gradients, 2 runs (9 atoms, spin-polarised): 82 s (1,088 k-points) and 3.1 min (2,500 k-points) on 16 vCPUs (Intel Xeon)."]}}